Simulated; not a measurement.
{"formula": "CaZr4(PO4)6", "space_group": "R-3", "property": "phonon spectrum", "method": {"name": "harmonic phonons by finite displacements in r²SCAN", "program": "The DFT code for the forces and phonopy 4.13 for the interpolation, with our own scripts for the force constants and sums", "known_error": "In our tests of r²SCAN on insulators without moments, the highest optical frequency at Γ, without any longitudinal shift, was typically 1.3% from the measured one (91 crystals) and the entropy at 298 K 1.2% (62), with nine in ten within about 6 and 4%, but one soft polar mode was 30% too low."}, "notes": ["The force constants are from frozen waves at 4 distinct wavevectors, on a superlattice that is at least 17 Å across.", "The LO–TO splitting is from Born charges and ε∞ found by perturbation theory with r²SCAN.", "The optical frequencies at Γ are without the shift of the longitudinal modes.", "The sums over the modes are given whether or not the crystal survives to each temperature, and leave out anharmonicity and thermal expansion.", "An instability between the calculated wavevectors could be missed, as could a weak one to a uniform strain.", "The Debye temperature is that of a Debye spectrum with the same mean frequency, and can lie far from the usual one, which rests on the sound waves.", "The dispersion's lines are in the reciprocal axes of the conventional cell, and run from Γ up to the wave that doubles the primitive cell. A point with * is interpolated, which is least sure for the lowest branches, and can make a real mode imaginary. At ζ = 0 the longitudinal modes have their shift for that direction. Only the lowest and the highest modes are listed, and … stands for the rest.", "Wavevectors q are in the reciprocal axes of the conventional cell.", "The remaining notes are on the crystal's structure and ground state.", "The gap in r²SCAN is typically 20 to 30% too narrow, by our tests."], "values": {"has_imaginary_modes": false, "highest_frequency_cm-1": 1252, "optical_frequencies_at_gamma_cm-1": [61, 61, 77, 81, 81, 116, 116, 118, 119, 119, 126, 130, 130, 144, 156, 156, 158, 160, 162, 170, 170, 198, 198, 207, 207, 207, 227, 227, 227, 234, 240, 253, 253, 260, 260, 274, 274, 275, 285, 292, 292, 303, 316, 316, 323, 326, 326, 364, 372, 372, 408, 408, 417, 417, 417, 420, 431, 435, 435, 437, 544, 544, 544, 544, 560, 564, 575, 576, 576, 584, 593, 593, 629, 634, 634, 649, 649, 664, 967, 967, 975, 975, 1010, 1010, 1010, 1012, 1012, 1017, 1054, 1054, 1056, 1056, 1058, 1061, 1070, 1070, 1071, 1071, 1079, 1168, 1213, 1236], "highest_longitudinal_frequency_at_gamma_cm-1": 1252, "frequencies_at_zone_boundary_cm-1": {"q = (1/2, 0, 1/2)": [45, 52, 53, 74, 75, 84, 91, 94, 98, 100, 109, 116, 121, 125, 130, 139, 143, 157, 161, 165, 169, 175, 178, 188, 190, 195, 201, 202, 209, 212, 215, 220, 233, 234, 248, 250, 253, 260, 264, 273, 284, 290, 297, 300, 301, 324, 324, 336, 338, 352, 352, 384, 385, 404, 406, 414, 418, 426, 427, 428, 433, 437, 438, 546, 546, 553, 555, 559, 560, 577, 578, 581, 582, 591, 592, 634, 635, 641, 642, 651, 658, 967, 971, 981, 985, 1007, 1008, 1012, 1012, 1017, 1023, 1054, 1057, 1059, 1060, 1060, 1062, 1067, 1070, 1074, 1077, 1165, 1194, 1228, 1230], "q = (0, 1/2, 1)": [55, 58, 59, 71, 71, 74, 82, 89, 92, 102, 103, 106, 108, 117, 117, 131, 132, 135, 156, 166, 171, 177, 182, 193, 198, 200, 200, 208, 216, 217, 218, 226, 237, 246, 251, 260, 266, 267, 274, 277, 281, 283, 292, 302, 303, 323, 324, 326, 335, 339, 346, 382, 387, 390, 400, 415, 416, 425, 428, 429, 432, 440, 441, 543, 546, 553, 554, 559, 560, 575, 582, 583, 584, 587, 589, 634, 640, 644, 644, 650, 659, 969, 973, 978, 979, 1003, 1010, 1011, 1013, 1021, 1027, 1053, 1056, 1057, 1057, 1063, 1066, 1067, 1067, 1073, 1075, 1159, 1192, 1219, 1242], "q = (0, 0, 3/2)": [64, 64, 70, 70, 72, 94, 94, 94, 97, 97, 105, 118, 118, 126, 126, 131, 140, 157, 158, 158, 170, 176, 176, 190, 194, 206, 206, 208, 208, 212, 216, 216, 233, 247, 247, 247, 247, 255, 261, 277, 277, 282, 291, 291, 298, 320, 320, 322, 322, 386, 386, 392, 392, 396, 401, 418, 420, 424, 424, 428, 428, 429, 448, 547, 547, 550, 550, 562, 562, 577, 581, 585, 585, 588, 588, 637, 637, 643, 643, 655, 658, 970, 970, 970, 970, 1006, 1010, 1010, 1013, 1013, 1044, 1052, 1052, 1059, 1059, 1063, 1065, 1069, 1069, 1072, 1072, 1171, 1171, 1222, 1251]}, "dispersion_cm-1": {"(ζ, 0, 0)": {"ζ = 0": [0, 0, 0, 61, 61, 77, 81, 82, 116, 118, 118, 119, 119, 126, 130, 130, 144, 156, 158, 160, "…", 1079, 1168, 1199, 1213, 1236], "ζ = 3/4*": [53, 58, 64, 67, 74, 79, 86, 95, 98, 104, 109, 117, 119, 121, 129, "…", 1076, 1157, 1192, 1218, 1246], "ζ = 3/2": [55, 58, 59, 71, 71, 74, 82, 89, 92, 102, 103, 106, 108, 117, 117, 131, "…", 1075, 1159, 1192, 1219, 1242]}, "(ζ, ζ, 0)": {"ζ = 0": [0, 0, 0, 61, 61, 77, 81, 82, 116, 118, 118, 119, 119, 126, 130, 130, 144, 156, 158, 160, "…", 1079, 1168, 1199, 1213, 1236], "ζ = 1/3*": [46, 52, 56, 66, 70, 78, 86, 88, 96, 100, 105, 113, 117, 124, 126, "…", 1076, 1165, 1191, 1223, 1236], "ζ = 1/2": [55, 58, 59, 71, 71, 74, 82, 89, 92, 102, 103, 106, 108, 117, 117, 131, "…", 1075, 1159, 1192, 1219, 1242]}, "(0, 0, ζ)": {"ζ = 0": [0, 0, 0, 61, 61, 77, 81, 81, 116, 116, 118, 119, 119, 127, 130, 130, 146, 156, 156, 158, 160, 163, 170, 170, "…", 1079, 1115, 1212, 1213, 1252], "ζ = 3/4*": [45, 45, 62, 66, 66, 79, 80, 80, 108, 108, 114, 122, 122, 128, 133, 133, 137, 150, 150, 158, 168, 172, "…", 1072, 1072, 1134, 1202, 1217, 1251], "ζ = 3/2": [64, 64, 70, 70, 72, 94, 94, 94, 97, 97, 105, 118, 118, 125, 125, 131, 140, 157, 158, 158, 170, 176, 176, "…", 1072, 1072, 1171, 1171, 1222, 1251]}}, "density_of_states": {"bin_width_cm-1": 100, "percent_of_modes": [9, 16, 17, 9, 9, 11, 6, 0, 0, 4, 15, 2, 2]}, "mean_frequency_cm-1": 487, "mean_frequency_by_element_cm-1": {"Ca": 167, "Zr": 235, "P": 655, "O": 500}, "debye_temperature_of_the_mean_frequency_K": 934, "widest_gap_cm-1": 303, "branch_groups": [{"branches": 63, "range_cm-1": [0, 448], "kinetic_energy_percent": {"O": 69, "Zr": 18}}, {"branches": 6, "range_cm-1": [542, 564], "kinetic_energy_percent": {"O": 62, "P": 36}}, {"branches": 6, "range_cm-1": [575, 594], "kinetic_energy_percent": {"O": 59, "P": 35}}, {"branches": 6, "range_cm-1": [629, 664], "kinetic_energy_percent": {"O": 66, "P": 30}}, {"branches": 4, "range_cm-1": [967, 993], "kinetic_energy_percent": {"O": 64, "P": 36}}, {"branches": 6, "range_cm-1": [1003, 1044], "kinetic_energy_percent": {"O": 66, "P": 33}}, {"branches": 10, "range_cm-1": [1052, 1079], "kinetic_energy_percent": {"O": 79, "P": 20}}, {"branches": 4, "range_cm-1": [1115, 1252], "kinetic_energy_percent": {"O": 66, "P": 34}}], "zero_point_energy_meV_per_atom": 90.5, "vibrational_free_energy_meV_per_atom": {"50 K": 90, "100 K": 89, "200 K": 80, "298 K": 65, "600 K": -11, "1000 K": -164}, "vibrational_entropy_J_per_K_mol_atoms": {"50 K": 1.4, "100 K": 4.7, "200 K": 11.5, "298 K": 17.4, "600 K": 30.7, "1000 K": 42.3}, "isochoric_heat_capacity_J_per_K_mol_atoms": {"50 K": 2.9, "100 K": 7.0, "200 K": 12.8, "298 K": 16.4, "600 K": 21.5, "1000 K": 23.5}, "isochoric_specific_heat_at_298_K_J_per_g_K": 0.587, "mean_on_site_force_constant_N_per_m": {"Ca": 86, "Zr": 407, "P": 1019, "O": 351}, "rms_displacement_along_one_axis_at_298_K_Å": {"Ca": 0.118, "Zr": 0.069, "P": 0.075, "O": 0.118}, "rms_displacement_along_one_axis_at_0_K_Å": {"Ca": 0.057, "Zr": 0.034, "P": 0.04, "O": 0.064}, "rms_displacement_by_axis_at_298_K_Å": {"Ca": {"c": 0.074, "perpendicular to c": 0.134}, "Zr": {"c": 0.066, "perpendicular to c": 0.07}, "P": {"c": 0.081, "perpendicular to c": 0.072}, "O": {"c": 0.121, "perpendicular to c": 0.117}}}, "structure": {"cell": {"a": 8.857, "c": 22.641}, "sites": [["Ca", "3a", 0, 0, 0], ["Zr", "6c", 0, 0, 0.1485], ["Zr", "6c", 0, 0, 0.3613], ["P", "18f", 0.0109, 0.293, 0.7469], ["O", "18f", 0.0086, 0.1964, 0.8036], ["O", "18f", 0.0131, 0.8302, 0.917], ["O", "18f", 0.0406, 0.2132, 0.4096], ["O", "18f", 0.042, 0.2088, 0.6932]], "relaxed_in": "r²SCAN", "starting_structure": "a calculated one from the Materials Project"}, "ground_state": {"method": "r²SCAN", "program": "dft", "energy_above_hull_meV_per_atom": 0, "magnetic_order": "none"}, "notes_on_the_results": {"notes": ["The zone's boundary is listed only where a wave doubles the cell. The softest mode there has 63% of its kinetic energy on O, 19% on Zr and 10% on P. O moves furthest."]}, "run_times": {"this_property": ["r²SCAN single point (35 atoms, 32 k-points): 24 s on 4 vCPUs (AMD EPYC).", "r²SCAN single point, 163 runs: from 15 s (35 atoms, 32 k-points) to 44 s (70 atoms, 16 k-points) on 16 vCPUs (AMD EPYC), summing to 76 min.", "r²SCAN DFPT permittivity and Born charges with their ground state (35 atoms, 25 k-points, further k-points of its own for the field's response): 26 s on 16 vCPUs (AMD EPYC).", "phonopy, phonon spectrum and thermal properties from given force constants (35 atoms): 15 s on 4 vCPUs (AMD EPYC).", "phonopy, phonon density of states from given force constants (35 atoms): 7 s on 4 vCPUs (AMD EPYC).", "phonopy, phonon dispersion from given force constants (35 atoms): 2 s on 4 vCPUs (AMD EPYC).", "Together these used 21 vCPU-hours."]}}